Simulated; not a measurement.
{"formula": "MgHfCoRh", "space_group": "P4mm", "property": "Bader charges", "method": {"name": "r²SCAN, with Bader's analysis of the density", "program": "our DFT code", "known_error": "In our tests on over 100 crystals, our DFT code's and VASP's mean charges of an element differed by 0.01 e in the median, and by about 0.3 e at most, in perchlorates, where our DFT code's match a calculation with all the electrons."}, "notes": ["A Bader charge is not an oxidation state: in a salt it's usually smaller, and in an alloy it also counts how the atoms share the space.", "Our own script averages the atoms' charges, and gives any maximum of the density on a bond between two like atoms of a non-metal or metalloid to those atoms.", "Electrons between the atoms, as in an electride, count as an atom's unless the density has a maximum there.", "The values leave out spin–orbit coupling.", "The remaining notes are on the crystal's structure and ground state.", "r²SCAN puts the magnetic metals Cr, Fe and Co too low in energy beside many of their compounds, so one that has been made can seem unstable, most of all where that element is among its competing phases.", "r²SCAN can give a metal moments that are too large, or that the real one lacks, and can choose the wrong order."], "structure": {"cell": {"a": 3.169, "c": 6.164}, "sites": [["Mg", "1a", 0, 0, 0], ["Hf", "1a", 0, 0, 0.4877], ["Co", "1b", 0.5, 0.5, 0.2514], ["Rh", "1b", 0.5, 0.5, 0.742]], "relaxed_in": "r²SCAN", "starting_structure": "a calculated one from the Alexandria database"}, "values": {"mean_charges_e": {"Mg": 1.57, "Hf": 1.49, "Co": -1.36, "Rh": -1.69}, "mean_basin_volumes_Å3": {"Mg": 5.5, "Hf": 13.2, "Co": 19.8, "Rh": 23.4}}, "ground_state": {"method": "r²SCAN", "program": "our DFT code", "energy_above_hull_meV_per_atom": 63, "magnetic_order": "antiferromagnetic"}, "run_times": {"this_property": ["Our DFT code, r²SCAN single point with Bader charges (8 atoms, 1,734 k-points, spin-polarised): 1.9 min on 16 vCPUs (Intel Xeon)."]}}